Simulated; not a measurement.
{"formula": "Ba3TiS5", "space_group": "I4/mcm", "property": "point defect", "of": {"defect": "interstitial Ti"}, "method": {"name": "HSE06 supercell at one k-point, with the atoms held where r²SCAN+rVV10 left them after a search in PBEsol, and corrected for its size", "program": "VASP 6.6.1, with our DFT code for the band gap and the permittivities, and pydefect 0.10.1 for the correction", "known_error": "This sort of defect wasn't checked systematically, but donors' levels deeper than 0.1 eV were 0.3 eV from measured ones on average, and anion vacancies' 0.5 eV."}, "notes": ["Charges from +4 to 0 were calculated, in a supercell of 72 atoms whose images lie 11.9 Å apart. There, at one mean-value k-point, away from Γ, VASP relaxed 17 defect structures with PBEsol, and then, with r²SCAN+rVV10, the best at each charge that the defect held. A relaxation stops, often at its first step in the second functional, once it is predicted to gain under 4 meV more in the first or 8 meV in the second, and that gain is counted. One that runs out of steps may have up to 50 meV left. The size correction (after Kumagai and Oba) uses a static permittivity of 14 to 24 by axis.", "Each charge's spin was chosen at a k-point that splits degenerate levels, and in PBEsol unless another came close there, so a higher one may be the true one. Only its likeliest places were calculated, so a lower one may have been missed. Only the nearest neighbours are listed, so longer bonds may be left out.", "The remaining notes are on the crystal's structure and ground state.", "The gap in r²SCAN+rVV10 is typically 20 to 30% too narrow, by our tests."], "caution": "Some of these results are doubtful; see the notes after them.", "structure": {"cell": {"a": 8.421, "c": 13.869}, "sites": [["Ba", "4a", 0, 0, 0.25], ["Ba", "8h", 0.1612, 0.6612, 0], ["Ti", "4b", 0, 0.5, 0.25], ["S", "4c", 0, 0, 0], ["S", "16l", 0.1492, 0.6492, 0.3478]], "relaxed_in": "r²SCAN+rVV10", "starting_structure": "a measured one from the Crystallography Open Database"}, "values": {"host_band_gap_eV": 2.21, "stable_charges": [3, 2, 1, 0], "further_charges_may_be_stable": true, "transition_levels": [{"charges": "+3/+2", "above_valence_band_eV": 0.81, "below_conduction_band_eV": 1.4}, {"charges": "+2/+1", "above_valence_band_eV": 1.47, "below_conduction_band_eV": 0.74}, {"charges": "+1/0", "above_valence_band_eV": null, "below_conduction_band_eV": null}]}, "ground_state": {"method": "r²SCAN+rVV10", "program": "our DFT code", "energy_above_hull_meV_per_atom": 0, "magnetic_order": "none"}, "notes_on_the_results": {"notes": ["VASP then ran HSE06 on six of the defect's structures and on the perfect cell, with the atoms held. Those are the states that were stable in r²SCAN or might become so, with any other spin that lay lowest in PBEsol but that neither of the two could hold, and the hybrid hasn't tested any other charge. The valence-band top is the perfect cell's highest level, moved by r²SCAN's step from its k-point to the true top, and the gap of 2.2 eV is HSE06's by our DFT code.", "A carrier that is widely spread in r²SCAN isn't shown to be localised in the hybrid. In so small a cell its exchange with itself and the size correction then make its level too deep, so that isn't settled.", "As the Fermi level rises through the gap, the defect's charge goes from +3 to +2, then +1, then 0. (+3/+2) lies 0.81 eV above the valence-band top and 1.40 eV below the conduction-band bottom. (+2/+1) lies 1.47 eV above the valence-band top and 0.74 eV below the conduction-band bottom. (+1/0) isn't settled, and came out 1.96 eV above the valence-band top and 0.25 eV below the conduction-band bottom. No negative state was found to be stable in the gap.", "Counting from the valence-band top, the study from r²SCAN+rVV10's energies, in the same gap, has (+3/+2) at 0.77 eV; (+2/+1) at 1.38 eV; (+1/0) not settled.", "At a charge of +3, with one unpaired electron and 71% of the atoms' spin on one Ti, it has 5 S at 2.32 to 2.68 Å, and 2 S atoms have moved 1.1 to 1.2 Å towards it. At a charge of +2, with two unpaired electrons and 70% of the atoms' spin on one Ti, it has 4 S at 2.37 to 2.44 Å, and one S atom has moved 0.9 Å towards it. At a charge of +1, with three unpaired electrons and 58% of the atoms' spin on one Ti, it has 4 S at 2.40 to 2.50 Å and 1 Ti at 2.92 Å, and one S atom has moved 0.8 Å towards it. At a charge of 0, with two unpaired electrons and 91% of the atoms' spin on three Ti, it has 4 S at 2.38 to 2.51 Å and 1 Ti at 2.90 Å, and one S atom has moved 0.9 Å towards it.", "At a charge of 0, HSE06 leaves a force of 0.8 eV/Å, net of any in the perfect cell, on an atom, so that state might gain up to some tenths of an eV by relaxing.", "Where Ti has a partly filled d or f shell, its levels are less sure, since its structures and spins come from semilocal functionals, and a hybrid too can misplace such a shell. No run was made at a negative charge, since the search stops where PBEsol shows no level of the defect's own for more electrons, so such a state isn't ruled out."]}, "run_times": {"this_property": ["Our DFT code, r²SCAN single point, 2 runs (18 atoms): 11 s (3×3×3 k-mesh) and 15 s (75 k-points) on 4 vCPUs (AMD EPYC).", "Our DFT code, r²SCAN single point with band energies (18 atoms, 3×3×3 k-mesh, bands at 38 k-points): 11 s on 16 vCPUs (AMD EPYC).", "Our DFT code, r²SCAN single point with band energies, 2 runs (18 atoms): 17 s (75 k-points, bands at 4 k-points) and 19 s (3×3×3 k-mesh, bands at 17 k-points) on 4 vCPUs (AMD EPYC).", "Our DFT code, HSE06 single point with band energies (18 atoms, 3×3×3 k-mesh, bands at 3 k-points): 1.9 min on 16 vCPUs (AMD EPYC).", "Our DFT code, r²SCAN DFPT Γ-point phonons, permittivity and Born charges with their ground state (18 atoms, 32 k-points, further k-points of its own for the field's response): 56 s on 16 vCPUs (AMD EPYC).", "pydefect, finite-size charge corrections, 21 runs: 3 s each on 4 vCPUs (AMD EPYC), summing to 63 s.", "Its runs, timed or not, include those on the perfect crystal, and the semilocal search for the defect's structures."]}}